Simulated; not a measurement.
{"series": "Al0.75Sc0.25N with n La on cation sites, in a cell of 48 formula units, stress-free", "what_changes": "the number n", "about": "These values are gathered from the members' own records, and the series may have further members that aren't given here. A pair of members is compared in the methods that have both. The methods disagree on it if two put it in opposite orders, each by more than any stated margin, and it's otherwise too close to tell if one is within that margin. Signs are counted likewise. A percentage is null where the mean size is within the margin. Agreement between methods doesn't show that they're right.", "quantities": [{"quantity": "the rock salt phase's energy over the wurtzite phase's, in meV per formula unit", "methods_and_checks": ["DFT, from structures that the learned potential PET-MAD proposed. Each semilocal functional has its own relaxations, and any other method is a single point on those of r²SCAN+rVV10. Rock salt's cations are always quasi-random. The nearest checks against measurements follow, for r²SCAN+rVV10. The dopant's share past which rock salt is lower than wurtzite, against where it first appears in films: 33% off on 4 values (mark 25%). This missed our marks. It's 49% against 35 to 40% in AlScN, 37% against 58% in ZnMgO, and 19% against 30% in AlCrN."], "members": [{"member": "n = 0 (Al36Sc12N48)", "r²SCAN+rVV10": 157.7, "r²SCAN": 202.4, "PBEsol": 74.5, "LDA": 53.4, "HSE06": 160.3}, {"member": "n = 1 (Al35Sc12LaN48)", "r²SCAN+rVV10": 218.3, "r²SCAN": 261.9, "PBEsol": 130.7, "LDA": 113.7, "HSE06": 221.6}, {"member": "n = 2 (Al34Sc12La2N48)", "r²SCAN+rVV10": 281.4, "r²SCAN": 324.0, "PBEsol": 188.8, "LDA": 175.4, "HSE06": 286.0}, {"member": "n = 4 (Al32Sc12La4N48)", "r²SCAN+rVV10": 281.4, "r²SCAN": 316.1, "PBEsol": 199.0, "LDA": 187.3, "HSE06": 290.3}, {"member": "n = 6 (Al30Sc12La6N48)", "note": "No value, as the rock salt phase distorted past our own limit of 0.40 Å rms."}, {"member": "n = 8 (Al28Sc12La8N48)", "note": "No value, as the rock salt phase distorted past our own limit of 0.40 Å rms."}], "agreement": {"margin": 2.0, "all methods": {"on_each_member's_sign": {"agree": 4, "disagree": 0}, "on_each_pair's_order": {"agree": 5, "disagree": 1}}, "r²SCAN against r²SCAN+rVV10": {"on_each_member's_sign": {"agree": 4, "disagree": 0}, "on_each_pair's_order": {"agree": 5, "disagree": 0, "too_close_to_tell": 1}, "mean_difference": 41.4, "mean_absolute_difference_as_percent_of_the_mean_size": 17.6, "mean_absolute_difference_in_changes_between_members_as_percent_of_their_mean_size": 7.1}, "PBEsol against r²SCAN+rVV10": {"on_each_member's_sign": {"agree": 4, "disagree": 0}, "on_each_pair's_order": {"agree": 5, "disagree": 0, "too_close_to_tell": 1}, "mean_difference": -86.4, "mean_absolute_difference_as_percent_of_the_mean_size": 36.8, "mean_absolute_difference_in_changes_between_members_as_percent_of_their_mean_size": 8.1}, "LDA against r²SCAN+rVV10": {"on_each_member's_sign": {"agree": 4, "disagree": 0}, "on_each_pair's_order": {"agree": 5, "disagree": 0, "too_close_to_tell": 1}, "mean_difference": -102.0, "mean_absolute_difference_as_percent_of_the_mean_size": 43.6, "mean_absolute_difference_in_changes_between_members_as_percent_of_their_mean_size": 8.3}, "HSE06 against r²SCAN+rVV10": {"on_each_member's_sign": {"agree": 4, "disagree": 0}, "on_each_pair's_order": {"agree": 5, "disagree": 0, "too_close_to_tell": 1}, "mean_difference": 4.85, "mean_absolute_difference_as_percent_of_the_mean_size": 2.1, "mean_absolute_difference_in_changes_between_members_as_percent_of_their_mean_size": 4.7}}}, {"quantity": "the wurtzite phase's gap, in eV", "methods_and_checks": ["DFT, from structures that the learned potential PET-MAD proposed. Each semilocal functional has its own relaxations, and any other method is a single point on those of r²SCAN+rVV10. The gap counts a defect's level. The nearest checks against measurements follow. The HSE06 gap, against AlScN, AlBN, AlYN and ZnMgO films: 12% off on 13 values (mark 10%); the changes are 39% off; 7 of 8 go the right way. This missed our marks."], "members": [{"member": "n = 0 (Al36Sc12N48)", "r²SCAN+rVV10": 3.93, "r²SCAN": 3.97, "PBEsol": 3.43, "LDA": 3.4, "HSE06": 4.81}, {"member": "n = 1 (Al35Sc12LaN48)", "r²SCAN+rVV10": 3.63, "r²SCAN": 3.66, "PBEsol": 3.17, "LDA": 3.17, "HSE06": 4.51}, {"member": "n = 2 (Al34Sc12La2N48)", "r²SCAN+rVV10": 3.37, "r²SCAN": 3.4, "PBEsol": 2.92, "LDA": 2.9, "HSE06": 4.25}, {"member": "n = 4 (Al32Sc12La4N48)", "r²SCAN+rVV10": 2.94, "r²SCAN": 2.97, "PBEsol": 2.55, "LDA": 2.49, "HSE06": 3.77}, {"member": "n = 6 (Al30Sc12La6N48)", "r²SCAN+rVV10": 2.74, "r²SCAN": 2.77, "PBEsol": 2.3, "LDA": 2.34, "HSE06": 3.53}, {"member": "n = 8 (Al28Sc12La8N48)", "r²SCAN+rVV10": 2.5, "r²SCAN": 2.54, "PBEsol": 2.08, "LDA": 2.11, "HSE06": 3.28}], "agreement": {"margin": 0.03, "all methods": {"on_each_member's_sign": {"agree": 6, "disagree": 0}, "on_each_pair's_order": {"agree": 15, "disagree": 0}}, "r²SCAN against r²SCAN+rVV10": {"on_each_member's_sign": {"agree": 6, "disagree": 0}, "on_each_pair's_order": {"agree": 15, "disagree": 0}, "mean_difference": 0.0333, "mean_absolute_difference_as_percent_of_the_mean_size": 1.0, "mean_absolute_difference_in_changes_between_members_as_percent_of_their_mean_size": 0.8}, "PBEsol against r²SCAN+rVV10": {"on_each_member's_sign": {"agree": 6, "disagree": 0}, "on_each_pair's_order": {"agree": 15, "disagree": 0}, "mean_difference": -0.443, "mean_absolute_difference_as_percent_of_the_mean_size": 13.9, "mean_absolute_difference_in_changes_between_members_as_percent_of_their_mean_size": 6.6}, "LDA against r²SCAN+rVV10": {"on_each_member's_sign": {"agree": 6, "disagree": 0}, "on_each_pair's_order": {"agree": 15, "disagree": 0}, "mean_difference": -0.45, "mean_absolute_difference_as_percent_of_the_mean_size": 14.1, "mean_absolute_difference_in_changes_between_members_as_percent_of_their_mean_size": 9.0}, "HSE06 against r²SCAN+rVV10": {"on_each_member's_sign": {"agree": 6, "disagree": 0}, "on_each_pair's_order": {"agree": 15, "disagree": 0}, "mean_difference": 0.84, "mean_absolute_difference_as_percent_of_the_mean_size": 26.4, "mean_absolute_difference_in_changes_between_members_as_percent_of_their_mean_size": 8.0}}}, {"quantity": "the barrier to uniform reversal by the layered hexagonal structure, in meV per formula unit", "methods_and_checks": ["DFT, from structures that the learned potential PET-MAD proposed. Each semilocal functional has its own relaxations, and any other method is a single point on those of r²SCAN+rVV10. A barrier is its top over the starting state, so it leaves out the larger climb from any lower structure on the way. Barriers have no measured values. The nearest checks against measurements follow, for r²SCAN+rVV10. The steepest slope of a uniform reversal's energy against its polarisation, in stress-free cells, against alloy films' coercive fields: 4.0 times as large on 9 values (mark 50%). This missed our marks. In clamped AlScN it's 6 times. Films switch by nuclei and moving walls. That slope's relative changes, against those of coercive fields: the changes are 39% off; 12 of 14 go the right way. This met our marks."], "members": [{"member": "n = 0 (Al36Sc12N48)", "r²SCAN+rVV10": 117.4, "r²SCAN": 126.8, "PBEsol": 85.4, "LDA": 79.8, "HSE06": 115.3}, {"member": "n = 1 (Al35Sc12LaN48)", "r²SCAN+rVV10": 143.4, "r²SCAN": 152.7, "PBEsol": 106.2, "LDA": 101.7, "HSE06": 140.1}, {"member": "n = 2 (Al34Sc12La2N48)", "r²SCAN+rVV10": 176.4, "r²SCAN": 185.6, "PBEsol": 131.6, "LDA": 128.5, "HSE06": 170.6}, {"member": "n = 4 (Al32Sc12La4N48)", "r²SCAN+rVV10": 182.1, "r²SCAN": 190.0, "PBEsol": 138.3, "LDA": 136.4, "HSE06": 177.1}, {"member": "n = 6 (Al30Sc12La6N48)", "r²SCAN+rVV10": 169.5, "r²SCAN": 176.2, "PBEsol": 128.4, "LDA": 125.4, "HSE06": 167.1}, {"member": "n = 8 (Al28Sc12La8N48)", "r²SCAN+rVV10": 182.5, "r²SCAN": 189.3, "PBEsol": 140.4, "LDA": 138.4, "HSE06": 178.1}], "agreement": {"margin": 2.0, "all methods": {"on_each_member's_sign": {"agree": 6, "disagree": 0}, "on_each_pair's_order": {"agree": 14, "disagree": 0, "too_close_to_tell": 1}}, "r²SCAN against r²SCAN+rVV10": {"on_each_member's_sign": {"agree": 6, "disagree": 0}, "on_each_pair's_order": {"agree": 14, "disagree": 0, "too_close_to_tell": 1}, "mean_difference": 8.22, "mean_absolute_difference_as_percent_of_the_mean_size": 5.1, "mean_absolute_difference_in_changes_between_members_as_percent_of_their_mean_size": 5.0}, "PBEsol against r²SCAN+rVV10": {"on_each_member's_sign": {"agree": 6, "disagree": 0}, "on_each_pair's_order": {"agree": 14, "disagree": 0, "too_close_to_tell": 1}, "mean_difference": -40.2, "mean_absolute_difference_as_percent_of_the_mean_size": 24.8, "mean_absolute_difference_in_changes_between_members_as_percent_of_their_mean_size": 18.9}, "LDA against r²SCAN+rVV10": {"on_each_member's_sign": {"agree": 6, "disagree": 0}, "on_each_pair's_order": {"agree": 14, "disagree": 0, "too_close_to_tell": 1}, "mean_difference": -43.5, "mean_absolute_difference_as_percent_of_the_mean_size": 26.9, "mean_absolute_difference_in_changes_between_members_as_percent_of_their_mean_size": 14.2}, "HSE06 against r²SCAN+rVV10": {"on_each_member's_sign": {"agree": 6, "disagree": 0}, "on_each_pair's_order": {"agree": 14, "disagree": 0, "too_close_to_tell": 1}, "mean_difference": -3.83, "mean_absolute_difference_as_percent_of_the_mean_size": 2.4, "mean_absolute_difference_in_changes_between_members_as_percent_of_their_mean_size": 6.1}}}, {"quantity": "the barrier on the lowest free path found, in meV per formula unit", "methods_and_checks": ["DFT, from structures that the learned potential PET-MAD proposed. Each semilocal functional has its own relaxations, and any other method is a single point on those of r²SCAN+rVV10. A barrier is its top over the starting state, so it leaves out the larger climb from any lower structure on the way. On a free path the rows of atoms needn't reverse in step, so its barrier depends on the cell's size. The main method is r²SCAN+rVV10. The other methods have only the saddle that is highest in the main one. Barriers have no measured values. The nearest checks against measurements follow, for r²SCAN+rVV10. The steepest slope of a uniform reversal's energy against its polarisation, in stress-free cells, against alloy films' coercive fields: 4.0 times as large on 9 values (mark 50%). This missed our marks. In clamped AlScN it's 6 times. Films switch by nuclei and moving walls. That slope's relative changes, against those of coercive fields: the changes are 39% off; 12 of 14 go the right way. This met our marks."]}, {"quantity": "the polarisation that reverses by the layered hexagonal structure, in μC/cm²", "methods_and_checks": ["DFT, from structures that the learned potential PET-MAD proposed. Each semilocal functional has its own relaxations, and any other method is a single point on those of r²SCAN+rVV10. The nearest checks against measurements follow, for r²SCAN+rVV10. The polarisation, against the remanent one of AlScN, AlBN, AlYN, AlGdN, GaScN and ZnMgO films: 7% off on 15 values (mark 10%); the changes are 37% off; 6 of 6 go the right way. This met our marks."], "members": [{"member": "n = 0 (Al36Sc12N48)", "r²SCAN+rVV10": 116.9, "r²SCAN": 117.3, "PBEsol": 115.6, "LDA": 116.6}, {"member": "n = 1 (Al35Sc12LaN48)", "r²SCAN+rVV10": 116.7, "r²SCAN": 116.9, "PBEsol": 115.3, "LDA": 116.4}, {"member": "n = 2 (Al34Sc12La2N48)", "r²SCAN+rVV10": 115.0, "r²SCAN": 115.1, "PBEsol": 113.6, "LDA": 114.8}, {"member": "n = 4 (Al32Sc12La4N48)", "r²SCAN+rVV10": 110.8, "r²SCAN": 111.0, "PBEsol": 109.2, "LDA": 110.4}, {"member": "n = 6 (Al30Sc12La6N48)", "r²SCAN+rVV10": 107.0, "r²SCAN": 107.0, "PBEsol": 105.4, "LDA": 106.7}, {"member": "n = 8 (Al28Sc12La8N48)", "r²SCAN+rVV10": 104.2, "r²SCAN": 104.1, "PBEsol": 102.6, "LDA": 104.0}], "agreement": {"margin": 0.3, "all methods": {"on_each_member's_sign": {"agree": 6, "disagree": 0}, "on_each_pair's_order": {"agree": 14, "disagree": 0, "too_close_to_tell": 1}}, "r²SCAN against r²SCAN+rVV10": {"on_each_member's_sign": {"agree": 6, "disagree": 0}, "on_each_pair's_order": {"agree": 14, "disagree": 0, "too_close_to_tell": 1}, "mean_difference": 0.133, "mean_absolute_difference_as_percent_of_the_mean_size": 0.1, "mean_absolute_difference_in_changes_between_members_as_percent_of_their_mean_size": 3.3}, "PBEsol against r²SCAN+rVV10": {"on_each_member's_sign": {"agree": 6, "disagree": 0}, "on_each_pair's_order": {"agree": 14, "disagree": 0, "too_close_to_tell": 1}, "mean_difference": -1.48, "mean_absolute_difference_as_percent_of_the_mean_size": 1.3, "mean_absolute_difference_in_changes_between_members_as_percent_of_their_mean_size": 2.4}, "LDA against r²SCAN+rVV10": {"on_each_member's_sign": {"agree": 6, "disagree": 0}, "on_each_pair's_order": {"agree": 14, "disagree": 0, "too_close_to_tell": 1}, "mean_difference": -0.283, "mean_absolute_difference_as_percent_of_the_mean_size": 0.3, "mean_absolute_difference_in_changes_between_members_as_percent_of_their_mean_size": 1.3}}}]}